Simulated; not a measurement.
{"formula": "Na4CdU3N8", "space_group": "R-3m", "property": "point defect", "of": {"defect": "U vacancy"}, "method": {"name": "HSE06 supercell at one k-point, with the atoms held where r²SCAN left them after a search in PBEsol, and corrected for its size", "program": "VASP 6.6.1, with our DFT code for the band gap and the permittivities, and pydefect 0.10.1 for the correction"}, "notes": ["Charges from +4 to −6 were calculated, in a supercell of 64 atoms whose images lie 9.7 Å apart. There, at one mean-value k-point, away from Γ, VASP relaxed 83 defect structures with PBEsol, and then, with r²SCAN, the best at each charge that the defect held. A relaxation stops, often at its first step in the second functional, once it is predicted to gain under 4 meV more in the first or 8 meV in the second, and that gain is counted. One that runs out of steps may have up to 50 meV left. The size correction (after Kumagai and Oba) uses a static permittivity of 9 to 30 by axis.", "Only the nearest neighbours are listed, so longer bonds may be left out.", "The remaining notes are on the crystal's structure and ground state.", "One of its competing phases is an azide, and r²SCAN makes azides too stable beside N₂. So an azide can seem stable though the real one would release energy by giving off N₂.", "In our tests against measurement, r²SCAN bound U₂N₃ too strongly, by 0.12 to 0.15 eV per atom, though it had UN's formation energy right.", "With spin–orbit coupling a gap in r²SCAN is usually too narrow, so it needn't be nearer the real one than the gap without."], "caution": "Some of these results are doubtful; see the notes after them.", "values": {"host_band_gap_eV": 2.27, "stable_charges": null, "transition_levels": [{"charges": "+2/0", "above_valence_band_eV": null, "below_conduction_band_eV": null}, {"charges": "0/-6", "above_valence_band_eV": null, "below_conduction_band_eV": null}]}, "structure": {"cell": {"a": 6.901, "c": 16.82}, "sites": [["Na", "3a", 0, 0, 0], ["Na", "9e", 0.5, 0, 0], ["Cd", "3b", 0, 0, 0.5], ["U", "9d", 0.5, 0, 0.5], ["N", "6c", 0, 0, 0.23], ["N", "18h", 0.1482, 0.8518, 0.1037]], "relaxed_in": "r²SCAN", "starting_structure": "a calculated one from the Alexandria database"}, "ground_state": {"method": "r²SCAN", "program": "our DFT code", "energy_above_hull_meV_per_atom": 27, "magnetic_order": "none"}, "notes_on_the_results": {"notes": ["VASP then ran HSE06 on nine of the defect's structures and on the perfect cell, with the atoms held. Those are the states that were stable in r²SCAN or might become so, and the hybrid hasn't tested any other charge. The valence-band top is the perfect cell's highest level, moved by r²SCAN's step from its k-point to the true top, and the gap of 2.3 eV is HSE06's by our DFT code. These values leave out spin–orbit coupling, which narrows the ground state's gap by 0.21 eV.", "As the Fermi level rises through the gap, the defect's charge seems to go from +2 to 0, then −6. (+2/0) isn't settled, and came out 1.02 eV above the valence-band top and 1.25 eV below the conduction-band bottom. It takes more than one electron at once (negative U), and there the charge +1 lies 0.95 eV higher. (0/−6) isn't settled: at a charge of −5, the search for a trapped hole found only one that has at most a quarter of its orbital on any one atom, and whose depth this method can't give. Whatever that state's energy, the charges −4 and −6 cross 1.38 eV above the valence-band top and 0.89 eV below the conduction-band bottom. The charge of 0 may not be stable at all, since the state at a charge of −5 may lie lower.", "Counting from the valence-band top, the study from r²SCAN's energies, in the same gap, has (+2/0) at 1.04 eV; (0/−2) at 1.61 eV; (−2/−6) unsettled at 1.78 eV. Not all of that study's levels are settled.", "At a charge of −6, its 6 nearest N (at first 2.17 to 2.26 Å away) move about 0.4 Å outwards. At a charge of 0, one N atom nearby moves 3.1 Å, into the empty site, and then has 1 N at 1.14 Å. At a charge of +2, one N atom nearby moves 3.3 Å, into the empty site, and then has 2 N at 1.18 Å.", "At a charge of 0, HSE06 leaves a force of 1.1 eV/Å, net of any in the perfect cell, on an atom, so that state might gain up to some tenths of an eV by relaxing.", "At a charge of −4 or above, the vacancy's holes can bond the anions around it in many ways. So further starting structures brought those anions together, or moved one towards the empty site. The most promising new structures, if any, were also relaxed in r²SCAN, and count where it finds them clearly lower. A still lower one isn't ruled out. Much of the conduction-band bottom lies on U, whose 5f levels r²SCAN misplaces, so the defect's levels are less sure than usual. At a charge of −6 the correction for the cell's size is 5.5 eV. It takes the charge as a point, and hasn't been tested here at so high a charge, so what rests on that state is less sure than usual.", "These further numbers aren't settled. By HSE06's own states, at +3, +2, +1, 0, −1, −2, −3, −4 and −6, (0/−6) lies 0.31 eV below the conduction-band bottom.", "The study in r²SCAN has these doubts, which the hybrid hasn't tested. With the Fermi level at the conduction-band bottom, Cd on U's site and a distant vacancy of Cd together cost 1.6 eV less, so there this vacancy may turn into such a pair.", "The remaining notes are on the crystal's structure and ground state.", "At its size, the gap in r²SCAN is typically 20 to 40% too narrow, by our tests, and can be under half the real one."], "on_the_method": {"known_error": "This sort of defect wasn't checked systematically, but donors' levels deeper than 0.1 eV were 0.3 eV from measured ones on average, and anion vacancies' 0.5 eV."}}, "run_times": {"this_property": ["Our DFT code, r²SCAN single point (16 atoms, 50 k-points): 9 s on 4 vCPUs (Intel Xeon).", "Our DFT code, HSE06 single point (16 atoms, 4×4×4 k-mesh): 36 s on 16 vCPUs (Intel Xeon).", "Our DFT code, r²SCAN single point with band energies (16 atoms, 108 k-points, bands at 4 k-points): 18 s on 4 vCPUs (Intel Xeon).", "Our DFT code, r²SCAN DFPT Γ-point phonons, permittivity and Born charges with their ground state (16 atoms, 98 k-points, 256-point k-mesh for the field's response in a reduced basis): 19 min on 16 vCPUs (Intel Xeon).", "pydefect, finite-size charge corrections, 105 runs: 2 to 8 s each on 4 vCPUs, summing to 4.8 min.", "Its runs, timed or not, include those on the perfect crystal, and the semilocal search for the defect's structures."]}}